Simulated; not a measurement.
{"formula": "La2Mo2O9", "space_group": "P1", "property": "spin–orbit splittings at the band edges", "method": {"name": "r²SCAN with spin–orbit coupling", "program": "dft", "known_error": "In our tests on 11 semiconductors with no atom heavier than tellurium, r²SCAN's split-off energies were typically 5% under the measured ones (in Carrier and Wei, arXiv:cond-mat/0403409), while its gaps are usually too narrow, and its spin splittings have had only one test against measurement (Sakano et al., arXiv:1205.3005)."}, "notes": ["The bands, and so the gap, were made self-consistent with spin–orbit coupling, with no atom moved.", "Coordinates of k are in the reciprocal axes of the conventional cell.", "The remaining notes are on the crystal's structure and ground state.", "In a wide-gap oxide of Ti, V, Nb, Ta, Mo or W, the gap in r²SCAN is typically 0 to 15% below the measured edge of absorption, by our tests."], "structure": {"cell": {"a": 7.177, "b": 7.218, "c": 7.234, "alpha": 92.16, "beta": 91.44, "gamma": 90.25}, "sites": [["La", "1a", 0, 0, 0], ["La", "1a", 0.1788, 0.3116, 0.5004], ["La", "1a", 0.5089, 0.7889, 0.7454], ["La", "1a", 0.7367, 0.5184, 0.1749], ["Mo", "1a", 0.1838, 0.4555, 0.9768], ["Mo", "1a", 0.54, 0.9807, 0.1941], ["Mo", "1a", 0.6447, 0.3268, 0.638], ["Mo", "1a", 0.986, 0.8391, 0.5221], ["O", "1a", 0.0073, 0.9789, 0.3311], ["O", "1a", 0.0354, 0.6508, 0.0186], ["O", "1a", 0.057, 0.3222, 0.1623], ["O", "1a", 0.1034, 0.249, 0.8216], ["O", "1a", 0.1936, 0.8891, 0.6456], ["O", "1a", 0.2786, 0.5353, 0.7508], ["O", "1a", 0.3507, 0.9228, 0.0248], ["O", "1a", 0.3937, 0.1151, 0.3419], ["O", "1a", 0.3989, 0.4774, 0.0993], ["O", "1a", 0.5012, 0.1459, 0.7082], ["O", "1a", 0.5233, 0.4684, 0.4791], ["O", "1a", 0.6243, 0.8214, 0.3707], ["O", "1a", 0.6901, 0.8085, 0.0246], ["O", "1a", 0.6962, 0.1609, 0.1262], ["O", "1a", 0.7061, 0.4787, 0.8285], ["O", "1a", 0.8261, 0.9038, 0.697], ["O", "1a", 0.8424, 0.2508, 0.5217], ["O", "1a", 0.974, 0.6017, 0.4476]], "relaxed_in": "r²SCAN", "starting_structure": "a calculated one from the Alexandria database"}, "values": {"r²SCAN_gap_without_the_coupling_eV": 3.41, "r²SCAN_gap_with_the_coupling_eV": 3.4, "valence_top_at": "near k = (0, 0.33, 0)", "conduction_bottom_at": "near k = (0.45, −0.4, 0.44)", "valence_spin_splitting_meV": 7, "valence_spin_splitting_coefficient_α_eV_Å": "under 0.05", "conduction_spin_splitting_meV": 8, "conduction_spin_splitting_coefficient_α_eV_Å": "under 0.05"}, "ground_state": {"method": "r²SCAN", "program": "dft", "energy_above_hull_meV_per_atom": 22, "magnetic_order": "none"}, "notes_on_the_results": {"notes": ["Without the coupling, neither edge is a threefold level that lies clear of the other bands, so no split-off energy is given.", "Spins at the valence edge: the band's two branches lie 7.0 meV apart. The edge lies 0.145 Å⁻¹ from the zone-boundary point k = (0, 0.5, 0), where time reversal makes them meet, and 3.3 meV higher than the band there. Near that point they have no splitting that is linear in k, or one with a coefficient under 0.05 eV Å. The fit gives about 0.038, which is too small to be resolved here.", "Spins at the conduction edge: the band's two branches lie 7.6 meV apart. The edge lies 0.114 Å⁻¹ from the zone-boundary point k = (0.5, 0.5, −0.5), where time reversal makes them meet, and 2.2 meV lower than the band there. Near that point they have no splitting that is linear in k, or one with a coefficient under 0.05 eV Å. The fit gives about 0.039, which is too small to be resolved here.", "The remaining notes are on the crystal's structure and ground state.", "Another structure of this formula, one built by analogy in space group P-1, lies 22 meV per atom below the crystal."]}, "run_times": {"this_property": ["r²SCAN+SOC single point with band energies (26 atoms, 36 k-points, with a search for the band edges over many further k-points): 2.8 min on 16 vCPUs (AMD EPYC)."]}}